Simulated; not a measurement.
{"formula": "C11H11CuN3O8", "space_group": "P-1", "property": "relaxed structure and formation energy", "method": {"name": "r²SCAN+rVV10", "program": "dft", "known_error": "On molecular and organic crystals with hydrogen in our tests, none with a Hubbard U, it put 14 formation energies 0.1 eV per atom below their measured enthalpies, and made volumes 5% too small, on average. Its competing phases and elements may have used any of our builds. Put on one zero, their energies agreed within 0.13 meV per atom in nine of ten, but about one magnetic run in fifty ended in another state."}, "notes": ["The hull is built from a list of measured and predicted phases of these elements, in the same method. Most of those were relaxed by a learned potential and then loosely by DFT, which in a few left the potential's cell as it was.", "In our tests the cohesive energies of 22 transition metals missed by 0.4 eV per atom on average, and a compound carries its elements' errors in proportion.", "The formation energy leaves out zero-point energy, which matters with so much hydrogen, and in our tests those of compounds rich in N–H bonds lay 0.06 to 0.19 eV per atom below their measured enthalpies.", "The cohesive energy is relative to free atoms, and not to free molecules.", "An organic compound can lie far above the hull and still keep, since its bonds change only over high barriers.", "The groups are judged by their atoms' distances, and leave out bonds to metals.", "A label such as C1 counts that element's sites, in the structure's order.", "The formation energy is relative to fcc Cu, graphite, O₂ molecules, N₂ molecules and H₂ molecules.", "Our list of phases has no other structure of this formula, so none was compared.", "r²SCAN binds monovalent Cu in oxides too weakly against divalent Cu and the metal, by about 0.1 eV for each Cu atom in our test against measurement. So it makes Cu₂O unstable against CuO and Cu, though the real one is stable.", "Without a U, the gap in r²SCAN+rVV10 of a compound with moments on an open d shell can be several times too narrow.", "r²SCAN+rVV10 can choose the wrong magnetic order, or give one to a crystal that really has none."], "caution": "Some of these results are doubtful; see the notes after them.", "values": {"formation_energy_eV_per_atom": -0.423, "energy_above_hull_meV_per_atom": 289, "cohesive_energy_eV_per_atom": 4.89, "band_gap_eV": 1.91, "gap_is_direct": true, "least_direct_gap_eV": 1.91, "density_g_per_cm3": 1.93, "volume_Å3_per_atom": 9.51, "magnetic_order": "antiferromagnetic", "kind_of_order_is_decided_in_this_method": false, "net_moment_μB_per_formula_unit": 0.0, "covalent_groups_of_non_metals_per_formula_unit": {"C4H4O5": 1, "C7H5N3O2": 1, "H2O": 1}, "dimensions_of_bonding": 0, "is_polar": false, "nearest_neighbours_Å": {"O–H": 0.98, "N–H": 1.05, "C–H": 1.08, "O–N": 1.23, "C–O": 1.24, "C–N": 1.32, "Cu–N": 1.93}, "neighbours": {"Cu": "1 N at 1.93 Å and 4 O (1 at 1.94, 2 at 1.96 and 1 at 2.33 Å) [CuNO₄ square pyramid]", "C1 and C10": "2 H at 1.09 to 1.10 Å (109 to 110° apart), 1 O at 1.43 Å and 1 C at 1.52 Å (O–C–C 107 to 108°)", "C2 and C11": "2 O at 1.24 to 1.28 Å (124° apart) and 1 C at 1.52 Å", "C3, C6 and C8": "2 C at 1.38 to 1.41 Å and 1 N at 1.37 to 1.45 Å", "C4, C5 and C7": "1 H at 1.08 Å and 2 C at 1.38 to 1.41 Å (C–C–C 116 to 120°)", "C9": "1 H at 1.08 Å and 2 N at 1.32 and 1.34 Å (N–C–N 112°)", "O1 and O8": "1 C at 1.27 to 1.28 Å and 1 Cu at 1.94 to 1.96 Å (C–O–Cu 115 to 116°)", "O2 and O3": "1 N at 1.23 Å", "O4": "2 C at 1.43 Å (119° apart) and 1 Cu at 1.96 Å", "O5 and O6": "1 C at 1.24 Å", "O7": "2 H at 0.98 Å (106° apart) and 1 Cu at 2.33 Å", "N1": "2 O at 1.23 Å (123° apart) and 1 C at 1.45 Å", "N2": "2 C at 1.32 and 1.38 Å (106° apart) and 1 Cu at 1.93 Å", "N3": "1 H at 1.05 Å and 2 C at 1.34 and 1.37 Å (C–N–C 108°)", "H1, H2, H3, H4, H5, H6, H7 and H10": "1 C at 1.08 to 1.10 Å", "H8": "1 N at 1.05 Å, facing 1 O at 1.62 Å (N–H···O 175°)", "H9 and H11": "1 O at 0.98 Å, facing 1 O at 1.78 to 1.80 Å (O–H···O 172 to 173°)"}, "lowest_mixture_of_other_formulas": [{"formula": "NH4HCO3", "space_group": "Pccn", "share_of_atoms": 0.588, "formation_energy_eV_per_atom": -0.965, "structure_is_from": "the Materials Project"}, {"formula": "C", "share_of_atoms": 0.221}, {"formula": "C3H3O3N3", "space_group": "C2/c", "share_of_atoms": 0.118, "formation_energy_eV_per_atom": -0.711, "structure_is_from": "the Materials Project"}, {"formula": "CO2", "space_group": "Pa-3", "share_of_atoms": 0.044, "formation_energy_eV_per_atom": -1.384, "structure_is_from": "the Materials Project"}, {"formula": "Cu", "share_of_atoms": 0.029}], "energy_above_that_mixture_meV_per_atom": 289}, "structure": {"cell": {"a": 6.844, "b": 8.947, "c": 11.548, "alpha": 67.3, "beta": 88.23, "gamma": 82.52}, "sites": [["Cu", "2i", 0.2434, 0.2532, 0.2535], ["C", "2i", 0.0159, 0.2481, 0.4653], ["C", "2i", 0.0881, 0.8309, 0.6067], ["C", "2i", 0.2015, 0.8533, 0.0724], ["C", "2i", 0.2106, 0.9585, 0.1338], ["C", "2i", 0.2401, 0.8939, 0.9442], ["C", "2i", 0.2564, 0.1127, 0.0599], ["C", "2i", 0.2879, 0.0471, 0.8716], ["C", "2i", 0.2929, 0.1558, 0.9309], ["C", "2i", 0.3125, 0.3644, 0.9825], ["C", "2i", 0.3319, 0.358, 0.4498], ["C", "2i", 0.4713, 0.4196, 0.3418], ["O", "2i", 0.0079, 0.8365, 0.7062], ["O", "2i", 0.1026, 0.6587, 0.2558], ["O", "2i", 0.1202, 0.6037, 0.0889], ["O", "2i", 0.2132, 0.2552, 0.4221], ["O", "2i", 0.2456, 0.8842, 0.5654], ["O", "2i", 0.404, 0.4962, 0.6487], ["O", "2i", 0.4501, 0.0083, 0.3468], ["O", "2i", 0.4509, 0.3861, 0.2452], ["N", "2i", 0.1386, 0.6948, 0.1438], ["N", "2i", 0.2709, 0.2472, 0.0889], ["N", "2i", 0.3276, 0.3152, 0.886], ["H", "2i", 0.0154, 0.1762, 0.5663], ["H", "2i", 0.0612, 0.6286, 0.5561], ["H", "2i", 0.179, 0.9229, 0.2322], ["H", "2i", 0.2267, 0.8065, 0.9022], ["H", "2i", 0.2407, 0.4626, 0.4581], ["H", "2i", 0.3212, 0.0802, 0.7733], ["H", "2i", 0.3292, 0.487, 0.9721], ["H", "2i", 0.3505, 0.3901, 0.792], ["H", "2i", 0.3787, 0.9565, 0.4236], ["H", "2i", 0.4138, 0.2891, 0.5379], ["H", "2i", 0.4347, 0.9565, 0.6275]], "relaxed_in": "r²SCAN+rVV10", "before_relaxation": {"source": "a measured one from the Crystallography Open Database", "space_group": "P-1", "cell": {"a": 6.961, "b": 9.19, "c": 11.691, "alpha": 68.69, "beta": 87.32, "gamma": 84.62}, "sites": [["Cu", "2i", 0.2443, 0.2514, 0.253], ["C", "2i", 0.0111, 0.2501, 0.4616], ["C", "2i", 0.0883, 0.8314, 0.6087], ["C", "2i", 0.2015, 0.8589, 0.0685], ["C", "2i", 0.2107, 0.9606, 0.1305], ["C", "2i", 0.2395, 0.898, 0.9427], ["C", "2i", 0.2573, 0.1106, 0.059], ["C", "2i", 0.2858, 0.0453, 0.8729], ["C", "2i", 0.293, 0.1519, 0.9324], ["C", "2i", 0.3159, 0.3532, 0.9857], ["C", "2i", 0.3239, 0.3678, 0.4418], ["C", "2i", 0.4652, 0.4264, 0.3348], ["O", "2i", 0.0046, 0.8392, 0.7053], ["O", "2i", 0.1047, 0.6687, 0.2491], ["O", "2i", 0.1297, 0.6101, 0.0858], ["O", "2i", 0.2009, 0.2724, 0.4129], ["O", "2i", 0.2437, 0.885, 0.5674], ["O", "2i", 0.4129, 0.4886, 0.6564], ["O", "2i", 0.438, 0.0216, 0.3452], ["O", "2i", 0.4483, 0.387, 0.2422], ["N", "2i", 0.1424, 0.7014, 0.1398], ["N", "2i", 0.274, 0.2418, 0.0896], ["N", "2i", 0.329, 0.3066, 0.8904], ["H", "2i", 0.015, 0.1861, 0.5483], ["H", "2i", 0.0585, 0.6498, 0.548], ["H", "2i", 0.1873, 0.9305, 0.2145], ["H", "2i", 0.2332, 0.8234, 0.9068], ["H", "2i", 0.2491, 0.4556, 0.4541], ["H", "2i", 0.3115, 0.0737, 0.7892], ["H", "2i", 0.3345, 0.4547, 0.9796], ["H", "2i", 0.3554, 0.3634, 0.8158], ["H", "2i", 0.3824, 0.973, 0.4061], ["H", "2i", 0.3932, 0.3077, 0.5166], ["H", "2i", 0.4691, 0.9489, 0.6376]]}}, "measured": ["Measured at 298 K: a = 6.961 Å, b = 9.190 Å, c = 11.691 Å, α = 68.69°, β = 87.32° and γ = 84.62° (Zhang et al., Acta Crystallographica E, 2007; COD 2216549). The relaxed volume is 6.8% smaller. In the measured cell, the relaxed fractional coordinates put every atom but H within 0.18 Å of its measured place, and every H within 0.30 Å. A measured place of H is often rough, above all where it was found with X-rays, which hardly see H and put it too near the atom that it is bonded to."], "notes_on_the_results": {"notes": ["DFT reaches this structure both by itself and after a learned potential has taken the relaxation's first steps. No distortion of lower symmetry was looked for, except any that an order of spins or orbitals brings, so the crystal may be unstable against one.", "The lowest orders that were compared lie within 1 meV per magnetic atom of each other, so in this method the crystal would order only below about 10 K, if at all, unless other pairs of spins couple more strongly.", "Its volume ends 7% smaller than in the measured structure from which it began. The calculation leaves out thermal and zero-point expansion.", "The strongest bonds, judged by their lengths, form separate CuC₁₁O₈N₃H₁₁ groups, and the shortest contact between those is O–H at 1.62 Å. Between atoms other than H it is O–N at 2.67 Å.", "The magnetic order is undecided, since the lowest states are too close to rank with confidence.", "The band gap is direct, at the zone-boundary point k = (0, 0.5, 0). The conduction bands are as low at the zone-boundary point k = (0, 0.5, 0.5), to within 0.01 eV. Here k is in the reciprocal axes of the conventional cell."]}, "run_times": {"relaxation_and_ground_state": ["The learned potential PET-MAD, first guess at the structure, which DFT may not use (68 atoms): 59 s on 4 vCPUs (AMD EPYC).", "r²SCAN+rVV10 single point, 25 runs: from 6 s (68 atoms, 12 k-points, spin-polarised, light settings) to 45 s (136 atoms, 9 k-points, spin-polarised, light settings) on 16 vCPUs, summing to 9.3 min.", "r²SCAN+rVV10 relaxation, 5 runs (68 atoms, spin-polarised): from 41 s (18 k-points, 2 steps) to 2.5 min (18 k-points, 13 steps) on 16 vCPUs, summing to 6.5 min.", "r²SCAN+rVV10 single point with band energies, 2 runs (68 atoms, 72 k-points, spin-polarised): 2.3 min (bands at 81 k-points) and 3.2 min (bands at 29 k-points) on 16 vCPUs.", "Together these used 5.7 vCPU-hours."]}}